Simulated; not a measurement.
{"title": "Later ligand exchange, on hydroxylated anatase TiO₂(001), with 4.7 terminal OH per nm²: first Ti(OiPr)₄ binds at O–H and loses OiPr as iPrOH; and in this step the grafted group loses OiPr as iPrOH to another O–H", "sort": "later ligand exchange", "process": "Steps of this sort occur in a precursor's half-cycle of atomic layer deposition. These molecules and this surface are one of many combinations that were calculated for comparison, and need not be a working process.", "equation": "O–H* + O–Ti(OiPr)₃* → (O)₂Ti(OiPr)₂* + iPrOH", "notation": "A star marks what is bound to the surface. The atoms before a grafted atom count the surface's hydrogens that its ligands have taken, and it may be bonded to more. OiPr is isopropoxo.", "surface": "hydroxylated anatase TiO₂(001), with 4.7 terminal OH per nm², carrying the product of O–H* + Ti(OiPr)₄ → O–Ti(OiPr)₃* + iPrOH. Its Ti atom is bonded to one O and one OH of the face's own", "molecules": ["Ti(OiPr)₄, tetraisopropoxotitanium (TTIP)", "iPrOH, isopropanol"], "series": [{"series": "on several surfaces: first Ti(OiPr)₄ binds at X–H and loses OiPr as iPrOH; and in this step the grafted group loses OiPr as iPrOH to another X–H", "what_changes": "the surface", "here": "hydroxylated anatase TiO₂(001), with 4.7 terminal OH per nm²"}, {"series": "on hydroxylated anatase TiO₂(001), with 4.7 terminal OH per nm²: first TiL₄ binds at O–H and loses L as HL; and in this step the grafted group loses L as HL to another O–H", "what_changes": "the ligand L", "here": "OiPr"}, {"series": "on hydroxylated anatase TiO₂(001), with 4.7 terminal OH per nm²: Ti(OiPr)₄ loses one OiPr after another, the first as it arrives from the gas", "what_changes": "the number of ligands already lost", "here": 1}], "method": {"slab": "The slab was cut from the bulk crystal, with 4 trilayers, of which the lowest 2 are held. Split water has opened every third row of its Ti–O–Ti bridges, at places that were sought with the learned potential PET-MAD and ranked in r²SCAN+rVV10. Its back has the same ending, which is held too. The cell has r²SCAN+rVV10's own lattice constants. The spacing of the opened rows is this cell's, and the slab leaves out the real clean face's reconstruction. One OH in six gives no hydrogen bond. For this record DFT relaxed all but the 63 held atoms of the slab's 159 (Ti₃₇C₉H₃₂O₈₁), in a periodic cell of 11.33 by 11.33 Å at 90° (1.28 nm²) that is 30 Å high.", "dft": "Plane-wave PAW DFT in our DFT code, with a cutoff of 540 eV (around which the plane waves fade out), a 2×2 mesh of k-points shifted from Γ by 0.5 and 0.5 of a step, Gaussian smearing of 0.01 eV and a dipole correction. Each gas is one molecule in a box, at the same cutoff. Structures were converged on r²SCAN+rVV10's own forces, to 0.03 eV/Å unless a doubt says otherwise, by our optimiser, in which a learned potential only chooses the next point. Each energy is then a single point with a search for lower electronic states, magnetic ones included. The values in HSE06-D3(BJ), rev-vdW-DF2, RPBE and ωB97M-V are such single points on r²SCAN+rVV10's structures, and not those methods' own minima or saddles. RPBE has no dispersion term, so can put a state that dispersion binds, as it does a large adsorbed molecule, far too high.", "search": "Paths were searched with the potential PET-MAD (PET-MAD-S 1.6, learned from r²SCAN without spin), with D3(BJ) added. From 27 choices of reacting atoms it relaxed 261 poses with the bonds half made, tried to climb from 36 of them to saddles, and drove the bonds from 20 other starts, and found 42 paths, repeats included. The choices were of these sorts: at an OH bonded to two Ti, with that group's own hydrogen; at an OH bonded to one Ti, with that group's own hydrogen; at an OH bonded to one Ti, with the proton of a neighbour, an OH bonded to one Ti; at an OH bonded to two Ti, with the proton of a neighbour, an OH bonded to one Ti; at an O atom bonded to three Ti, with the proton of a neighbour, an OH bonded to one Ti. A second learned potential made 190 further searches for saddles. 8 of the lowest paths were then tried in DFT. The record gives one that runs downhill from the gas if there is one, and otherwise the lowest, preferring those without side reactions. Each saddle has a negative curvature in DFT, and was followed down on both sides. A lower path, or another reaction altogether, may exist.", "zero_point_terms": "They are harmonic, from the vibrations of 20 atoms at and around the reacting bonds, with all the others held. Each is for r²SCAN+rVV10's own states, and needn't suit a method whose value is between others.", "warnings": "The optimiser's points go through the program's interface for dynamics, which can warn of a trajectory's energy whenever the search jumps to an unrelated structure. A real change of electronic state at a given structure shows against its single point, and is then listed as a doubt."}, "known_errors": ["This sort of step missed our check against measurements. Against 4 measured apparent activation energies, of silanes with silica's OH and of water with Al–CH₃, with zero-point terms added, r²SCAN+rVV10 was off by 0.27 eV on average (31% of their mean size), and too low in 2. On the same structures the error was 0.26 eV (30%) in HSE06-D3(BJ), 0.28 eV (33%) in rev-vdW-DF2, 0.48 eV (56%) in RPBE. Of 5 differences over 0.3 eV between those cases, r²SCAN+rVV10 had the right sign in 3, and was off by 0.45 eV (55%) on average. One reference was measured in supercritical CO₂, and one is our slope through two measured rates. No barrier of a metal precursor, or on a nitride, was checked. As a rough test of energies, one molecule's ligand exchanges in r²SCAN+rVV10 released this share of a whole cycle's measured heat, which includes the film's condensation: 72% for Al₂O₃.", "In 97 random steps of this kind, searched with one potential, a second search with twice the tries found a path more than 0.1 eV lower, or one with no barrier, in 16, where barriers averaged 0.9 eV. Three slower ones hadn't ended, and neither search can find a mechanism that wasn't among its routes.", "On our structures, mostly of non-metals, VASP's single points repeated 133 of r²SCAN+rVV10's barriers to 0.008 eV on average (1% of their mean size), and 159 reaction energies to 0.012 eV (1%). A finer k-mesh moved such values by under 0.01 eV on average (under 1%), and by 0.17 eV at most.", "Energies are electronic ones, extrapolated to no smearing, with no zero-point, thermal or entropy terms and no spin–orbit coupling. They hold for this slab and coverage, and the slab's size wasn't varied for this case."], "doubts": ["Some of these results are doubtful; see the notes after them."], "reacting_bonds": {"site_and_mechanism": "at an OH bonded to two Ti, with the proton of a neighbour, an OH bonded to one Ti", "bonds_to_form": ["H122–O152"], "bonds_to_break": ["O119–H122"], "bonds_free_to_break_or_stay": ["Ti126–O152"]}, "outcome": "One saddle was found on the path. The path's largest rise is from the surface before the step to the products apart.", "values": [{"quantity": "barrier", "definition": "The energy of the saddle less that of the surface before the step. The path itself starts 0.09 eV above the latter, and no barrier between those two was calculated.", "eV": {"r²SCAN+rVV10": 0.13, "HSE06-D3(BJ)": 0.16, "rev-vdW-DF2": 0.12, "RPBE": 0.01, "ωB97M-V": 0.2}, "agreement": "The slab's 4 methods with dispersion span 0.08 eV, or 62% of r²SCAN+rVV10's value.", "zero_point_term_to_add_eV": {"r²SCAN+rVV10": -0.09}}, {"quantity": "reverse barrier", "definition": "The energy of the saddle less that of the path's end.", "eV": {"r²SCAN+rVV10": 0.04, "HSE06-D3(BJ)": 0.07, "rev-vdW-DF2": 0.04, "RPBE": 0.06, "ωB97M-V": 0.1}, "agreement": "The slab's 4 methods with dispersion span 0.06 eV.", "zero_point_term_to_add_eV": {"r²SCAN+rVV10": -0.11}}, {"quantity": "largest rise", "definition": "Each method's own largest rise from one state to a later one, between the reactants and the products, among the states that it calculated. In r²SCAN+rVV10 it's from the surface before the step to the products apart.", "eV": {"r²SCAN+rVV10": 1.53, "HSE06-D3(BJ)": 1.45, "rev-vdW-DF2": 1.32, "RPBE": 0.2, "ωB97M-V": 1.49}, "agreement": "The slab's 4 methods with dispersion span 0.21 eV, or 14% of r²SCAN+rVV10's value.", "zero_point_term_to_add_eV": {"r²SCAN+rVV10": -0.03}}, {"quantity": "reaction energy", "definition": "The energy of the products apart less that of the surface before the step. It's negative where the step releases energy. The surface after was relaxed from this path's end, and may not be in its lowest form.", "eV": {"r²SCAN+rVV10": 1.53, "HSE06-D3(BJ)": 1.45, "rev-vdW-DF2": 1.32, "RPBE": 0.16, "ωB97M-V": 1.49}, "agreement": "The slab's 4 methods with dispersion agree on the sign, and span 0.21 eV, or 14% of r²SCAN+rVV10's value. RPBE, without dispersion, has the same sign as r²SCAN+rVV10.", "zero_point_term_to_add_eV": {"r²SCAN+rVV10": -0.03}}, {"quantity": "reaction energy to the lowest product found", "definition": "The same equation's energy, to the lowest product of a separate search over sites and conformers, which a learned potential proposed and DFT relaxed. No path to that product was calculated. This case's series take this value. Its route or site, before it relaxed: at an OH bonded to two Ti, with that group's own hydrogen. In it O116 is bonded to Ti105 and Ti126; Ti126 is bonded to O130, O116, O123 and O152.", "eV": {"r²SCAN+rVV10": 0.65, "HSE06-D3(BJ)": 0.56, "rev-vdW-DF2": 0.54, "RPBE": -0.58, "ωB97M-V": 0.59}, "agreement": "The slab's 4 methods with dispersion agree on the sign, and span 0.11 eV, or 17% of r²SCAN+rVV10's value. RPBE, without dispersion, has the opposite sign to r²SCAN+rVV10."}, {"quantity": "reaction energy before anything leaves", "definition": "The energy of the path's end less that of the surface before the step.", "eV": {"r²SCAN+rVV10": 0.09, "HSE06-D3(BJ)": 0.09, "rev-vdW-DF2": 0.08, "RPBE": -0.04, "ωB97M-V": 0.1}, "agreement": "The slab's 4 methods with dispersion agree on the sign, and span 0.02 eV. RPBE, without dispersion, has the opposite sign to r²SCAN+rVV10.", "zero_point_term_to_add_eV": {"r²SCAN+rVV10": 0.02}}, {"quantity": "desorption energy of what leaves", "definition": "The energy of the products apart less that of the path's end. It includes the surface's relaxation afterwards, and no barrier to it was searched for.", "eV": {"r²SCAN+rVV10": 1.44, "HSE06-D3(BJ)": 1.36, "rev-vdW-DF2": 1.24, "RPBE": 0.2, "ωB97M-V": 1.39}, "agreement": "The slab's 4 methods with dispersion agree on the sign, and span 0.20 eV, or 14% of r²SCAN+rVV10's value. RPBE, without dispersion, has the same sign as r²SCAN+rVV10.", "zero_point_term_to_add_eV": {"r²SCAN+rVV10": -0.05}}], "rate_constants": {"about": "log₁₀ of rates in s⁻¹ over one saddle at one site, by harmonic transition-state theory. Each takes its method's energies, and r²SCAN+rVV10's quantum vibrations of the atoms that the zero-point terms cover, with those under 50 cm⁻¹ raised to that. The spread is that of the methods with dispersion. It isn't the whole error, since tunnelling, other paths, anharmonic motion and the other atoms' entropy are left out. None is given where a barrier is too low for the theory, or from a molecule that the method binds by under 3kT. They haven't been checked against measurements, and aren't rates of growth or etching.", "tables": [{"of": "From the surface before the step over the saddle. The products lie above this saddle, so the whole step can be far slower.", "rates": [{"celsius": 100, "log10_per_second": {"r²SCAN+rVV10": null, "HSE06-D3(BJ)": 11.7, "rev-vdW-DF2": null, "RPBE": null, "ωB97M-V": 11.2}}, {"celsius": 200, "log10_per_second": {"r²SCAN+rVV10": null, "HSE06-D3(BJ)": 12.0, "rev-vdW-DF2": null, "RPBE": null, "ωB97M-V": 11.6}}, {"celsius": 300, "log10_per_second": {"r²SCAN+rVV10": null, "HSE06-D3(BJ)": 12.1, "rev-vdW-DF2": null, "RPBE": null, "ωB97M-V": 11.8}}, {"celsius": 400, "log10_per_second": {"r²SCAN+rVV10": null, "HSE06-D3(BJ)": null, "rev-vdW-DF2": null, "RPBE": null, "ωB97M-V": 12.0}}]}]}, "states": {"about": "All of these are r²SCAN+rVV10's, unless a key names another method. An atom's number is its place in the cell, and a bonded neighbour is any atom within about 1.3 times the sum of the covalent radii, which at a saddle can be a mere contact. Energies count from the surface before the step, with any arriving gas far away. An imaginary wavenumber is from DFT's curvature along a direction that the optimiser's model gave, so its size is a lower limit. Stiff vibrations are the harmonic ones above 1300 cm⁻¹, of the atoms around the reacting bonds alone. A slab's gap and edges are those of the whole thin slab at its k-points, surface states and underside included, so they aren't the material's own. Those points omit Γ, so they can overstate even the slab's gap, and serve only to compare states. Where a molecule has no bound empty level, its LUMO is a state of its box. The dipole is the whole cell's, and is positive where its positive end is on top.", "in_order": [{"state": "the surface before the step", "is": "a minimum", "energy_eV": 0.0, "lengths_Å": {"H122–O152": 5.75, "O119–H122": 1.0, "Ti126–O152": 1.89}, "bonded_neighbours_Å": {"O119": "H122 1.00, Ti108 1.79", "H122": "O119 1.00", "Ti126": "O130 1.78, O141 1.79, O152 1.89, O123 1.92, O116 2.20", "O152": "C150 1.44, Ti126 1.89"}, "bader_charges_e": {"O119": -1.18, "H122": 0.65, "Ti126": 2.3, "O152": -1.17}, "gap_eV": {"r²SCAN+rVV10": 2.17, "HSE06-D3(BJ)": 3.26}, "band_edges_from_the_vacuum_eV": {"r²SCAN+rVV10": {"highest_filled": -6.55, "lowest_empty": -4.39}, "HSE06-D3(BJ)": {"highest_filled": -7.33, "lowest_empty": -4.07}}, "dipole_e_Å": 0.37}, {"state": "the path's start", "is": "a minimum", "energy_eV": 0.09, "lengths_Å": {"H122–O152": 1.53, "O119–H122": 1.02, "Ti126–O152": 1.89}}, {"state": "the saddle", "is": "a saddle", "energy_eV": 0.13, "lengths_Å": {"H122–O152": 1.22, "O119–H122": 1.18, "Ti126–O152": 1.97}, "angles_deg": {"O119–H122–O152": 177, "Ti126–O152–H122": 115}, "imaginary_wavenumber_per_cm": 432, "bonded_neighbours_Å": {"O119": "H122 1.18, Ti108 1.76", "H122": "O119 1.18, O152 1.22", "Ti126": "O141 1.78, O130 1.78, O123 1.86, O152 1.97, O116 2.17", "O152": "H122 1.22, C150 1.45, Ti126 1.97"}, "bader_charges_e": {"O119": -1.15, "H122": 0.64, "Ti126": 2.3, "O152": -1.18}, "gap_eV": {"r²SCAN+rVV10": 2.3, "HSE06-D3(BJ)": 3.38}, "dipole_e_Å": 0.48}, {"state": "the path's end", "is": "a minimum", "energy_eV": 0.09, "lengths_Å": {"H122–O152": 1.04, "O119–H122": 1.47, "Ti126–O152": 2.06}, "bonded_neighbours_Å": {"O119": "Ti108 1.72", "H122": "O152 1.04", "Ti126": "O141 1.77, O130 1.78, O123 1.83, O152 2.06, O116 2.12", "O152": "H122 1.04, C150 1.46, Ti126 2.06"}, "bader_charges_e": {"O119": -1.1, "H122": 0.65, "Ti126": 2.3, "O152": -1.2}, "gap_eV": {"r²SCAN+rVV10": 2.51, "HSE06-D3(BJ)": 3.6}, "dipole_e_Å": 0.61}, {"state": "the surface after the step", "is": "a minimum", "stiff_vibrations_per_cm": [2884], "bonded_neighbours_Å": {"O119": "Ti108 1.67", "Ti126": "O130 1.76, O141 1.77, O123 1.79, O116 1.93"}, "bader_charges_e": {"O119": -1.01, "Ti126": 2.27}, "gap_eV": {"r²SCAN+rVV10": 2.7, "HSE06-D3(BJ)": 3.82}, "band_edges_from_the_vacuum_eV": {"r²SCAN+rVV10": {"highest_filled": -6.84, "lowest_empty": -4.14}, "HSE06-D3(BJ)": {"highest_filled": -7.61, "lowest_empty": -3.79}}, "dipole_e_Å": 0.55}, {"state": "the leaving gas", "is": "a molecule of C₃H₈O", "lengths_Å": {"H122–O152": 0.96}, "bonded_neighbours_Å": {"H122": "O152 0.96", "O152": "H122 0.96, C150 1.43"}, "bader_charges_e": {"H122": 0.55, "O152": -1.11}, "homo_lumo_gap_eV": {"r²SCAN+rVV10": 6.31, "HSE06-D3(BJ)": 6.89}}]}, "structures": {"about": "Positions in Å of the reacting groups and the atoms that hold them, with the vacuum along +z. The slab is periodic in its plane, so two bonded atoms may be printed a cell apart. The minima and saddles are r²SCAN+rVV10's.", "the path's start": "Ti108 7.55 6.03 15.54; O116 11.80 5.08 16.96; O119 7.61 4.93 16.97; H122 8.40 4.95 17.62; O123 11.16 2.54 16.86; Ti126 10.90 3.64 18.39; O130 9.96 2.45 19.34; O141 12.45 3.80 19.26; C149 10.91 6.72 19.72; C150 9.67 6.41 18.91; C151 8.40 6.76 19.67; O152 9.62 5.02 18.55; H153 10.92 7.77 20.00; H154 11.82 6.50 19.16; H155 10.92 6.12 20.64; H156 9.70 6.99 17.98; H157 8.38 7.82 19.90; H158 7.51 6.53 19.07; H159 8.35 6.19 20.60", "the saddle": "Ti108 7.54 6.04 15.57; O116 11.75 5.11 17.00; O119 7.64 4.98 16.97; H122 8.53 5.03 17.75; O123 11.21 2.56 16.87; Ti126 10.81 3.66 18.31; O130 9.72 2.53 19.15; O141 12.29 3.71 19.30; C149 10.84 6.70 19.74; C150 9.62 6.50 18.86; C151 8.34 6.94 19.55; O152 9.49 5.11 18.50; H153 10.91 7.75 20.03; H154 11.76 6.42 19.23; H155 10.75 6.09 20.65; H156 9.75 7.08 17.94; H157 8.39 8.00 19.79; H158 7.47 6.77 18.91; H159 8.20 6.38 20.48", "the path's end": "Ti108 7.54 6.04 15.59; O116 11.73 5.13 17.01; O119 7.60 5.00 16.96; H122 8.67 5.10 17.96; O123 11.25 2.55 16.89; Ti126 10.85 3.67 18.28; O130 9.66 2.63 19.10; O141 12.29 3.68 19.31; C149 10.90 6.80 19.73; C150 9.67 6.63 18.86; C151 8.40 7.12 19.51; O152 9.50 5.20 18.57; H153 11.02 7.86 19.97; H154 11.80 6.47 19.22; H155 10.78 6.24 20.66; H156 9.82 7.14 17.90; H157 8.48 8.20 19.69; H158 7.54 6.94 18.87; H159 8.25 6.62 20.47"}, "notes_on_the_results": {"doubts": ["This path's product lies 0.9 eV above the lowest that was found in r²SCAN+rVV10, so the rise to it is this path's alone, and the step's may be far lower."]}, "run_times": ["search for the lowest product with the learned potential PET-MAD and D3(BJ), 2 runs (159 to 171 atoms): 768 to 931 s each on 16 vCPUs (AMD EPYC, Intel Xeon).", "first guesses at the step's saddles with the learned potential PET-MAD and D3(BJ), 2 runs (159 to 171 atoms): 693 to 1,009 s each on 16 vCPUs (AMD EPYC, Intel Xeon).", "relaxations with a learned potential, and not DFT, 2 runs (147 to 159 atoms): 30 to 52 s each on one shared H100.", "checks of the proposed structures with the learned potential PET-MAD and D3(BJ), 3 runs (159 to 171 atoms): 138 to 477 s each on 8 vCPUs (AMD EPYC, Intel Xeon).", "r²SCAN+rVV10 relaxation in our DFT code, with the learned potential PET-MAD choosing the steps, 11 runs (126 to 159 atoms): 88 to 745 s each on 16 vCPUs (AMD EPYC).", "r²SCAN+rVV10 single point in our DFT code, with a search for lower electronic states, 15 runs (126 to 159 atoms): 220 to 845 s each on 16 vCPUs (AMD EPYC).", "r²SCAN+rVV10 relaxation of a molecule in our DFT code, with the learned potential PET-MAD choosing the steps (45 atoms): 53 s on 16 vCPUs (AMD EPYC).", "r²SCAN+rVV10 single point of a molecule in our DFT code, with a search for lower electronic states (45 atoms): 74 s on 16 vCPUs (AMD EPYC).", "search for the step's paths with the learned potential PET-MAD and D3(BJ) (159 atoms): 8,532 s on 16 vCPUs (AMD EPYC).", "searches for saddles and their ends with a learned potential, and not DFT, 3 runs (159 atoms): 44 to 344 s each on one shared H100.", "turning groups about their bonds, with no energies: 3 s on 4 vCPUs (AMD EPYC).", "r²SCAN+rVV10 search for saddles and their ends in our DFT code, with the learned potential PET-MAD choosing the steps (159 atoms): 4,829 s on 16 vCPUs (AMD EPYC).", "r²SCAN+rVV10 relaxation of a molecule in our DFT code, with the learned potential PET-MAD choosing the steps, 2 runs (12 atoms): 24 to 38 s each on 8 vCPUs (AMD EPYC).", "r²SCAN+rVV10 single point of a molecule in our DFT code, with a search for lower electronic states, 2 runs (12 atoms): 24 to 38 s each on 8 vCPUs (AMD EPYC).", "rev-vdW-DF2 single point in our DFT code, with a search for lower electronic states, 2 runs (147 to 159 atoms): 215 to 239 s each on 16 vCPUs (AMD EPYC).", "RPBE single point in our DFT code, with a search for lower electronic states, 2 runs (147 to 159 atoms): 200 to 201 s each on 16 vCPUs (AMD EPYC).", "HSE06-D3(BJ) single point in our DFT code, with a search for lower electronic states, 2 runs (147 to 159 atoms): 34 s each on one H200.", "ωB97M-V single point in our DFT code, with a search for lower electronic states, 2 runs (147 to 159 atoms): 111 to 113 s each on one H200.", "rev-vdW-DF2 single point of a molecule in our DFT code, with a search for lower electronic states (12 atoms): 25 s on 8 vCPUs (AMD EPYC).", "RPBE single point of a molecule in our DFT code, with a search for lower electronic states (12 atoms): 17 s on 8 vCPUs (AMD EPYC).", "HSE06-D3(BJ) single point of a molecule in our DFT code, with a search for lower electronic states (12 atoms): 30 s on 8 vCPUs (AMD EPYC).", "ωB97M-V single point of a molecule in our DFT code, with a search for lower electronic states (12 atoms): 82 s on 8 vCPUs (AMD EPYC).", "rev-vdW-DF2 single points on 3 structures in our DFT code, with a search for lower electronic states (159 atoms): 543 s on 16 vCPUs (AMD EPYC).", "RPBE single points on 3 structures in our DFT code, with a search for lower electronic states (159 atoms): 602 s on 16 vCPUs (AMD EPYC).", "HSE06-D3(BJ) single points on 3 structures in our DFT code, with a search for lower electronic states (159 atoms): 119 s on one H200.", "ωB97M-V single points on 3 structures in our DFT code, with a search for lower electronic states (159 atoms): 334 s on one H200.", "r²SCAN+rVV10 force constants by finite differences in our DFT code, 4 runs (147 to 159 atoms): 1,633 to 4,615 s each on 16 vCPUs (AMD EPYC).", "r²SCAN+rVV10 force constants by finite differences in our DFT code (12 atoms): 301 s on 8 vCPUs (AMD EPYC)."]}